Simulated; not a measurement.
{"formula": "LaAuBi2", "space_group": "P4/nmm", "property": "electron–phonon coupling and superconductivity", "method": {"name": "An attempt at harmonic phonons and their coupling to the electrons by linear response in PBEsol, with spin–orbit coupling", "program": "dft", "known_error": "In our tests on 11 heavy superconductors it gave 0.4 to 3.4 times the measured transition temperatures, and typically 0.8 times."}, "notes": ["The second relaxation and the linear response have no dispersion forces.", "The second relaxation has no spin–orbit coupling.", "It's in PBEsol since we don't run r²SCAN's linear response with spin–orbit coupling."], "caution": "The crystal's structure or ground state is in some doubt; see the notes after the results.", "structure": {"origin_choice": 2, "cell": {"a": 4.67, "c": 10.137}, "sites": [["La", "2c", 0.25, 0.25, 0.2373], ["Au", "2a", 0.75, 0.25, 0], ["Bi", "2b", 0.75, 0.25, 0.5], ["Bi", "2c", 0.25, 0.25, 0.8199]], "relaxed_in": "r²SCAN+rVV10", "starting_structure": "a calculated one from the Materials Project"}, "values": {"electron_phonon_coupling_lambda": null, "superconducting_temperature_K": null}, "ground_state": {"method": "r²SCAN+rVV10", "program": "dft", "energy_above_hull_meV_per_atom": 54, "magnetic_order": "none"}, "notes_on_the_results": {"notes": ["No value is given. In PBEsol it has an imaginary harmonic phonon, of 1.6i meV at q = (0.5, 0.5, 0) in the reciprocal axes of the cell that is given, which is small enough to be an error of the meshes or the functional. Over the two modes of that frequency, Au has 54% of the atoms' mean square displacement and Bi 41%. That displacement is 56% in the plane of a and b and 44% along c. Of the mean square motion between Au and its nearest neighbours (Bi), nearly all is across the bonds. The interpolated phonons have a larger imaginary one, of 2.0i meV, which may be a real instability or the interpolation's fault. There were 3 runs, in which the phonons' mesh, the k-points and the Fermi surface's mesh stood for supercells of the following widths. At 13, 40 and 106 Å, a calculated phonon was imaginary, at 1.6i meV. At 17, 33 and 99 Å, the same happened. At 17, 50 and 99 Å, the same happened. No larger mesh was tried, by our limits on a calculation's memory and time. For the linear response, the crystal was first relaxed again in PBEsol, where its volume is 2.5% smaller and its cell's proportions change by 2%.", "The remaining notes are on the crystal's structure and ground state.", "Learned potentials relaxed some other structures of this formula and put them higher, and DFT didn't calculate them, so one may still be lower."]}, "run_times": {"this_property": ["PBEsol single point, 2 runs (8 atoms): 6 s (75 k-points) and 14 s (432 k-points) on 4 vCPUs (AMD EPYC).", "PBEsol relaxation (8 atoms, 192 k-points, 5 steps): 15 s on 4 vCPUs (AMD EPYC).", "PBEsol+SOC DFPT electron–phonon coupling with its ground state, Boltzmann resistivity and Eliashberg equations, completed despite an imaginary phonon, 3 runs (8 atoms): from 55 min (128 k-points, 16-point q-mesh, 3,456-point fine k- and q-mesh) to 2.1 h (216 k-points, 8-point q-mesh, 4,096-point fine k- and q-mesh) on 60 vCPUs (Intel Xeon), summing to 4.2 h.", "Together these used 250 vCPU-hours."]}}